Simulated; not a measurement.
{"formula": "ScZr2Ni9", "space_group": "P4/mmm", "property": "plasma frequency and Fermi velocity", "method": {"name": "r²SCAN", "program": "The DFT code and BoltzTraP2 26.3.1", "known_error": "In our tests on 28 metals, its plasma frequencies missed the measured ones by 13% in the median and were mostly too high, most of all in the magnets Fe and FeSn, at 1.7 and 2.6 times the measured."}, "notes": ["BoltzTraP2 interpolated the bands from 15552 irreducible k-points. The sums over the Fermi surface are at 300 K, without spin–orbit coupling. The plasma frequency is Drude's, unscreened. All electrons are taken to have one mean free path λ, which isn't calculated. Correlations that make electrons heavier are left out."], "values": {"plasma_frequency_eV": 3.28, "rms_fermi_velocity_1e5_m_per_s": 3.51, "resistivity_times_mean_free_path_1e-16_ohm_m2": 24.5, "lowest_plasma_frequency_eV": 3.04, "highest_plasma_frequency_eV": 3.39, "resistivity_times_mean_free_path_along_best_axis_1e-16_ohm_m2": 23.8, "resistivity_times_mean_free_path_along_worst_axis_1e-16_ohm_m2": 26.1}, "structure": {"cell": {"a": 3.701, "c": 11.085}, "sites": [["Sc", "1a", 0, 0, 0], ["Zr", "2g", 0, 0, 0.3302], ["Ni", "1c", 0.5, 0.5, 0], ["Ni", "2e", 0, 0.5, 0.5], ["Ni", "2h", 0.5, 0.5, 0.3336], ["Ni", "4i", 0, 0.5, 0.1654]], "relaxed_in": "r²SCAN", "starting_structure": "a calculated one from the Alexandria database"}, "ground_state": {"method": "r²SCAN", "program": "dft", "energy_above_hull_meV_per_atom": 26, "magnetic_order": "none"}, "notes_on_the_results": {"notes": ["The plasma frequency is 3.39 eV in the ab plane and 3.04 along c, with a root mean square of 3.28. On their own k-mesh, these sums have 0.42 states per eV and atom at the Fermi level.", "The resistivity times λ is 23.8 × 10⁻¹⁶ Ω m² in the ab plane and 26.1 along c, with a harmonic mean of 24.5."]}, "run_times": {"this_property": ["r²SCAN single point with band energies (12 atoms, 288 k-points, bands at 60 k-points): 28 s on 4 vCPUs (Intel Xeon).", "r²SCAN single point with band energies, 38 runs (12 atoms, 288 k-points): from 11 s (bands at 140 k-points) to 43 s (bands at 819 k-points) on 16 vCPUs (AMD EPYC), summing to 14 min.", "BoltzTraP2, band interpolation and Boltzmann transport, 5 runs (12 atoms, 8 bands): from 8 s (60 irreducible k-points) to 41 s (2,166 irreducible k-points) on 4 vCPUs (Intel Xeon), summing to 84 s.", "BoltzTraP2, band interpolation and Boltzmann transport, 2 runs (12 atoms, 8 bands): 2.9 min (5,759 irreducible k-points) and 21 min (15,552 irreducible k-points) on 32 vCPUs.", "Together these used 17 vCPU-hours."]}}